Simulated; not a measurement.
{"formula": "LaAlO3", "space_group": "Imma", "property": "effective masses", "method": {"name": "r²SCAN without spin–orbit coupling or phonons, as the bare bands' conductivity masses, averaged over each edge's carriers at 300 K", "program": "The DFT code and BoltzTraP2 26.3.1", "known_error": "In our tests against HSE06 with spin–orbit coupling, r²SCAN's mean masses were 8% off for the electrons of 12 semiconductors and 13% off for the holes of nine, which were mostly too light."}, "notes": ["A carrier's mass is the harmonic mean over directions.", "The distance to the next band is the least at one k-point, among the states within 0.1 eV of the edge.", "Coordinates of k are in the reciprocal axes of the conventional cell.", "The remaining notes are on the crystal's structure and ground state.", "The gap in r²SCAN is typically 20 to 30% too narrow, by our tests."], "structure": {"cell": {"a": 5.36, "b": 7.572, "c": 5.374}, "sites": [["La", "4e", 0, 0.25, 0.4993], ["Al", "4a", 0, 0, 0], ["O", "4e", 0, 0.25, 0.9641], ["O", "8g", 0.25, 0.0183, 0.25]], "relaxed_in": "r²SCAN", "starting_structure": "a calculated one from the Materials Project"}, "values": {"electron_mass_mₑ": 0.66, "electron_masses_by_direction_mₑ": {"along a": 0.58, "along c": 0.67, "along b": 0.76}, "electron_density_of_states_mass_mₑ": 0.65, "effective_density_of_conduction_states_at_300_K_per_cm3": 1.3e+19, "conduction_bottom_at": "Γ", "distance_to_the_next_conduction_band_eV": 0.23, "hole_mass_mₑ": 1.7, "hole_masses_by_direction_mₑ": {"along b": 1.6, "along a": 1.7, "along c": 1.9}, "hole_density_of_states_mass_mₑ": 4.5, "effective_density_of_valence_states_at_300_K_per_cm3": 2.4e+20, "valence_top_at": "zone-boundary point k = (0.5, 0, 0.5)", "distance_to_the_next_valence_band_eV": 0.01}, "ground_state": {"method": "r²SCAN", "program": "dft", "energy_above_hull_meV_per_atom": 0, "magnetic_order": "none"}, "run_times": {"this_property": ["r²SCAN single point with band energies (10 atoms, 72 k-points, bands at 95 k-points): 9 s on 4 vCPUs (AMD EPYC).", "r²SCAN single point with band energies, 4 runs (10 atoms, 72 k-points): from 5 s (bands at 299 k-points) to 6 s (bands at 320 k-points) on 16 vCPUs (AMD EPYC), summing to 23 s.", "BoltzTraP2, band interpolation and Boltzmann transport (10 atoms, 8 bands, 616 irreducible k-points): 9 s on 4 vCPUs (Intel Xeon).", "Together these used 7.3 vCPU-minutes."]}}